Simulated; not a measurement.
{"formula": "ZrO2", "space_group": "Fm-3m", "property": "relaxed structure and ground state", "method": {"name": "optB86b-vdW", "program": "VASP 6.6.1", "in_general": "The crystal is relaxed with density functional theory in VASP, a plane-wave PAW code, using optB86b-vdW, a nonlocal van der Waals functional, with spin. DFT starts from a learned potential's guess (PET-MAD or PET-OMat) where that lies near the starting structure, and from the starting structure too where the guess goes far. A few collinear magnetic orders are tried wherever a moment survives, and the relaxation keeps the starting symmetry unless such an order lowers it. All this is at 0 K, for perfectly ordered crystals, without zero-point energy, spin–orbit coupling or a Hubbard U. VASP gives the energies, forces and stresses, and our own optimiser moves the atoms and the cell, with the stress corrected for the finite cutoff.", "caveats": ["Pure ZrO₂ is cubic only when very hot. Cubic crystals measured at room temperature usually hold Y or Ca, with O vacancies. This is the pure oxide."]}, "structure": {"cell": {"a": 5.092}, "sites": [["Zr", "4a", 0, 0, 0], ["O", "8c", 0.25, 0.25, 0.25]], "relaxed_in": "optB86b-vdW", "starting_structure": "a measured one from the Crystallography Open Database", "before_relaxation": {"space_group": "Fm-3m", "cell": {"a": 5.09}, "sites": [["Zr", "4a", 0, 0, 0], ["O", "8c", 0.25, 0.25, 0.25]]}}, "values": {"volume_Å3_per_atom": 11.0, "density_g_per_cm3": 6.2, "formation_energy_eV_per_atom": -3.597, "band_gap_eV": 3.36, "least_direct_gap_eV": 3.78, "magnetic_order": "none"}, "measured": ["Measured at an unlisted temperature: a = 5.090 Å (Katz, Journal of the American Ceramic Society 54, 531, 1971; COD 1521753). The relaxed volume is 0.1% larger."], "notes_on_the_results": {"notes": ["Relaxed ZrO₂: space group Fm-3m, 3 atoms in the primitive cell, 11.00 Å³ per atom, 6.20 g/cm³", "Neighbours: Zr has 8 O at 2.20 Å [ZrO₈ cube]. O has 4 Zr at 2.20 Å. The shortest Zr–Zr distance is 3.60 Å.", "Formation energy: −3.597 eV per atom, from hcp Zr (space group P6_3/mmc) and O₂ molecules.", "Magnetism: no moments survive from a start with parallel spins.", "Band gap (optB86b-vdW): 3.36 eV, indirect, from X to Γ. The least direct gap is 3.78 eV, at X."]}, "run_times": {"this_calculation": ["VASP, optB86b-vdW single point, 2 runs (3 atoms): 13 s (8×8×8 k-mesh) and 21 s (5×5×5 k-mesh, spin-polarised, light settings) on 16 vCPUs.", "The learned potential PET-OMat, finite-difference Hessian to precondition DFT's relaxation (3 atoms): 9 s on 4 vCPUs (AMD EPYC).", "VASP, optB86b-vdW relaxation (3 atoms, 5×5×5 k-mesh, 3 steps): 25 s on 16 vCPUs (Intel Xeon).", "VASP, optB86b-vdW single point with band energies (3 atoms, 7×7×7 k-mesh, bands at 77 k-points): 20 s on 16 vCPUs (AMD EPYC).", "Together these used 22 vCPU-minutes."]}}